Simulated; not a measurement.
{"material": "amorphous SiO₂/largely crystalline HfO₂ with an oxide layer of 75% Ba and 25% Dy", "family": "dipole layers between amorphous silica and largely crystalline hafnia", "design": {"dopant": "Ba", "codopant": "Dy", "share": 25}, "added_cations_1e14_per_cm2": {"Ba": 5.44, "Dy": 1.81}, "method": "Learned potentials made this structure. NEP89 quenched the two films, and PET-MAD relaxed them, and then, with every mass set to 25 u, melted the middle of the stack at 5000 K, held it at 3200 K for 4.5 ps, cooled it to 1400 K in 9 ps and then to 100 K, and relaxed it. r²SCAN in our DFT code at 500 eV (PAW, Γ point, dipole correction) then relaxed it for up to 12 steps, towards 0.12 eV/Å. Atoms tagged 0 stayed where the potentials put them, and those tagged 2 moved as one body. The undoped stacks' and crystalline oxides' values were calculated beforehand in our DFT code, with the same PAW files. A threshold shift is the vacuum step of a blank, which is the same stack with a layer of HfO₂, less this stack's. The learned potential is poor for open 4f shells, so it melted Y in place of Dy, and only the DFT relaxation tells the two apart. There Dy is trivalent, with its 4f electrons held in the core, so their levels are left out of the gap.", "check_against_measurements": "This method missed its check: for six elements, differences between mean shifts were 0.32 V off, where 0.25 was allowed and predicting no change gives 0.44. That supports a large change's direction, and not its size. The other quantities are unchecked. No measured shift was compared for Ba. Measured with Dy alone, in other stacks: about −0.25 V from a 1 nm cap, of which an unknown share reached the interface (Van Elshocht et al., Journal of Vacuum Science and Technology B 27, 209, 2009).", "limits": "There is no silicon channel, gate metal or fixed charge, and the layer was put at the interface by hand. The potentials have no explicit long-range electrostatics. PET-MAD's energies favour large dipoles more than r²SCAN's do, so it probably exaggerates differences between layers. The slab's free faces can set its gap. The melt's height is fixed by an assumed volume for each oxide, which the added thickness mostly repeats.", "note": "This is one small glass. Its step scatters from glass to glass by 0.6 to 1.2 V, depending on the layer, so only the mean of many is a prediction. A state's shares are as our DFT code divides it among the atoms, and another division would give other shares.", "caution": "Some of these results are doubtful; see the notes after them.", "zero_of_the_shifts": "The blank only adds HfO₂ to HfO₂, which should shift nothing, yet its vacuum step lies 0.26 ± 0.05 V from that of the stack with no layer, for an unknown cause. So the zero of these shifts is unsure by about that much, and those from the blank were mostly more negative than the measured ones.", "threshold_shift_of_all_cells_V": {"mean": -1.202, "standard_error": 0.08, "cells": 128, "mean_from_the_stack_with_no_layer": -0.937}, "r2SCAN": {"vacuum_step_hafnia_less_silica_eV": -0.891, "slab_gap_eV": 4.371, "highest_filled_state_shares": {"Si": 0.04, "O": 0.94, "Hf": 0.0, "Ba": 0.02, "Dy": 0.0}, "lowest_empty_state_shares": {"Si": 0.05, "O": 0.56, "Hf": 0.05, "Ba": 0.31, "Dy": 0.03}, "threshold_shift_V": -0.961, "largest_force_left_eV_per_angstrom": 0.102, "dopants": {"Ba": {"effective_coordination_number": 4.78, "oxygen_bond_angstrom": 2.676, "share_of_its_oxygens_on_Si": 0.57, "share_of_its_oxygens_on_Hf": 0.43}, "Dy": {"effective_coordination_number": 4.57, "oxygen_bond_angstrom": 2.223, "share_of_its_oxygens_on_Si": 0.5, "share_of_its_oxygens_on_Hf": 0.5}}, "Si_O_Si_bridges": 42, "oxygens_on_one_Si": 12, "O_O_bonds": 0}, "structure_from_the_learned_potentials": {"cell_angstrom": [10.5, 10.5, 30.0], "elements": "Si Si Si O O O O O Si O O O O O O O O O Si O Si O O O Si O O O O O Si O Si O O Si Si O Si Si Si O O O Si O O O Si O O Si O Si Si O O O O O O O O Si O O O Si Si O Si Si Hf O O Hf Hf O Hf O O O O O O Hf O Hf O Hf Hf O O Hf Hf O O O O Hf O O Hf O O O O Hf Hf Hf O Hf O O O O O Hf O O O O O Hf O Hf Hf O Hf O O O Hf O Hf O O O O O Hf O O O O O O O Ba O O Ba Dy Ba Dy Ba Ba O O O Ba", "tags": "10100011001001011011010010101011010110001111011001101101000110010101100012212221222112122222121212221112112111221111212111212122111122222121112111111111111111111", "positions_angstrom": [[5.375, 9.554, 10.853], [5.356, 6.507, 6.094], [5.56, 1.527, 9.386], [4.18, 5.397, 5.933], [1.628, 4.806, 5.862], [1.114, 8.47, 8.028], [4.421, 5.118, 10.267], [2.45, 1.331, 12.321], [8.049, 5.33, 6.306], [6.78, 2.412, 8.759], [0.138, 1.174, 11.039], [6.089, 2.103, 6.242], [2.906, 4.525, 8.158], [3.847, 10.15, 10.839], [0.042, 10.028, 6.23], [8.602, 3.237, 11.582], [2.42, 6.871, 15.261], [6.75, 5.894, 5.501], [3.171, 5.534, 9.416], [7.015, 1.086, 14.599], [1.043, 8.726, 6.436], [5.45, 8.141, 10.038], [2.514, 9.02, 5.877], [9.442, 9.755, 8.562], [0.756, 1.864, 9.656], [4.476, 9.098, 7.78], [2.585, 8.407, 12.82], [7.927, 3.803, 6.815], [0.143, 1.867, 13.724], [8.487, 1.21, 7.011], [9.757, 4.03, 10.905], [2.333, 1.617, 9.754], [0.017, 8.71, 9.186], [0.232, 4.676, 12.1], [3.513, 2.834, 6.221], [0.835, 1.036, 12.57], [6.287, 2.558, 14.396], [0.571, 7.324, 5.776], [4.574, 1.642, 6.594], [4.758, 7.742, 8.614], [3.328, 1.193, 10.946], [0.269, 3.38, 9.815], [4.686, 2.081, 10.657], [6.255, 0.158, 9.956], [0.358, 5.767, 6.215], [6.989, 3.807, 15.201], [0.913, 9.09, 10.506], [5.62, 6.753, 7.677], [9.351, 6.058, 8.741], [1.81, 5.726, 10.336], [8.936, 5.116, 9.973], [4.083, 9.208, 6.2], [6.018, 9.518, 12.307], [1.335, 5.855, 11.852], [9.804, 0.37, 7.434], [9.626, 7.434, 9.53], [4.896, 7.964, 5.475], [0.142, 5.61, 7.836], [4.504, 1.344, 8.198], [6.207, 2.845, 12.838], [2.557, 5.791, 12.94], [0.369, 1.413, 8.138], [4.37, 0.25, 5.776], [3.085, 7.158, 13.819], [9.456, 5.36, 5.48], [0.518, 9.937, 12.898], [3.315, 7.041, 8.781], [1.143, 8.676, 12.079], [4.623, 1.517, 16.381], [8.207, 6.273, 7.627], [3.06, 4.377, 6.534], [7.349, 2.369, 7.223], [8.481, 7.605, 16.348], [9.854, 5.179, 24.469], [6.357, 7.986, 24.524], [8.101, 10.171, 20.286], [1.107, 9.137, 24.093], [9.856, 10.429, 24.47], [8.104, 3.886, 24.098], [6.543, 1.025, 20.839], [1.106, 7.667, 22.702], [1.104, 5.143, 22.511], [2.854, 5.179, 24.464], [9.806, 2.986, 17.083], [6.449, 8.967, 20.42], [2.856, 1.303, 22.994], [8.371, 0.863, 18.717], [8.108, 9.136, 24.097], [6.352, 2.736, 24.525], [6.355, 1.3, 23.0], [1.105, 3.887, 24.092], [8.103, 2.416, 22.711], [9.824, 3.826, 20.493], [2.856, 6.553, 22.994], [8.062, 4.831, 20.435], [4.614, 10.392, 22.512], [5.1, 5.733, 18.556], [2.856, 7.989, 24.52], [4.611, 5.143, 22.513], [4.606, 3.887, 24.095], [6.323, 3.784, 20.757], [2.884, 5.862, 20.833], [1.069, 10.287, 20.475], [8.106, 7.666, 22.708], [7.93, 8.91, 15.023], [5.868, 2.122, 17.292], [8.105, 5.14, 22.514], [6.317, 7.409, 18.862], [9.771, 7.468, 19.066], [2.768, 2.008, 18.967], [4.608, 7.667, 22.706], [9.853, 1.301, 22.997], [4.686, 8.477, 18.677], [3.172, 1.956, 17.001], [10.224, 8.29, 17.21], [6.395, 6.34, 20.76], [8.105, 10.391, 22.515], [6.101, 2.266, 19.323], [6.355, 5.177, 24.471], [9.83, 1.09, 20.87], [0.956, 6.423, 18.821], [2.652, 1.149, 20.875], [1.104, 10.392, 22.51], [9.853, 2.349, 19.078], [9.859, 7.988, 24.52], [4.532, 9.743, 20.288], [4.609, 9.137, 24.095], [1.103, 2.416, 22.703], [1.032, 5.129, 20.327], [4.544, 0.762, 19.083], [8.326, 5.976, 18.726], [9.806, 6.328, 20.88], [6.357, 6.55, 22.998], [4.606, 2.418, 22.705], [9.855, 6.552, 22.996], [6.356, 10.427, 24.473], [2.857, 10.43, 24.463], [8.0, 8.524, 18.387], [2.854, 2.739, 24.518], [9.912, 9.053, 20.288], [4.712, 5.039, 20.371], [1.413, 3.479, 19.191], [9.856, 2.738, 24.522], [2.59, 9.078, 20.126], [4.254, 3.299, 19.457], [4.749, 2.482, 15.029], [4.658, 10.447, 15.955], [4.675, 7.361, 14.063], [4.782, 5.263, 16.031], [0.957, 0.861, 18.733], [0.461, 7.204, 12.187], [2.433, 8.428, 17.369], [8.114, 4.387, 16.95], [7.987, 0.962, 12.116], [5.868, 9.354, 14.504], [0.608, 4.295, 14.961], [6.414, 4.915, 11.538], [7.886, 3.356, 18.924], [6.664, 6.863, 16.771], [9.247, 5.856, 15.796], [9.154, 0.574, 16.077]]}, "structure_after_r2SCAN": {"cell_angstrom": [10.5, 10.5, 30.0], "elements": "Si Si Si O O O O O Si O O O O O O O O O Si O Si O O O Si O O O O O Si O Si O O Si Si O Si Si Si O O O Si O O O Si O O Si O Si Si O O O O O O O O Si O O O Si Si O Si Si Hf O O Hf Hf O Hf O O O O O O Hf O Hf O Hf Hf O O Hf Hf O O O O Hf O O Hf O O O O Hf Hf Hf O Hf O O O O O Hf O O O O O Hf O Hf Hf O Hf O O O Hf O Hf O O O O O Hf O O O O O O O Ba O O Ba Dy Ba Dy Ba Ba O O O Ba", "tags": "10100011001001011011010010101011010110001111011001101101000110010101100012212221222112122222121212221112112111221111212111212122111122222121112111111111111111111", "positions_angstrom": [[5.327, 9.563, 10.857], [5.356, 6.507, 6.094], [5.552, 1.552, 9.39], [4.18, 5.397, 5.933], [1.628, 4.806, 5.862], [1.114, 8.47, 8.028], [4.368, 5.146, 10.319], [2.439, 1.411, 12.303], [8.049, 5.33, 6.306], [6.78, 2.412, 8.759], [0.158, 1.074, 11.01], [6.089, 2.103, 6.242], [2.906, 4.525, 8.158], [3.82, 10.212, 10.845], [0.042, 10.028, 6.23], [8.49, 3.138, 11.542], [2.594, 6.803, 15.07], [6.75, 5.894, 5.501], [3.145, 5.538, 9.421], [6.97, 0.722, 14.606], [1.043, 8.726, 6.436], [5.421, 8.17, 10.025], [2.514, 9.02, 5.877], [9.442, 9.755, 8.562], [0.736, 1.848, 9.656], [4.476, 9.098, 7.78], [2.726, 8.187, 12.593], [7.927, 3.803, 6.815], [0.063, 1.697, 13.66], [8.487, 1.21, 7.011], [9.62, 3.976, 10.874], [2.318, 1.679, 9.744], [0.017, 8.71, 9.186], [0.097, 4.623, 12.064], [3.513, 2.834, 6.221], [0.872, 0.948, 12.525], [6.094, 2.07, 14.238], [0.571, 7.324, 5.776], [4.574, 1.642, 6.594], [4.758, 7.742, 8.614], [3.322, 1.262, 10.931], [0.162, 3.326, 9.816], [4.644, 2.173, 10.596], [6.219, 0.186, 9.995], [0.358, 5.767, 6.215], [6.561, 3.482, 14.95], [0.937, 9.046, 10.487], [5.62, 6.753, 7.677], [9.351, 6.058, 8.741], [1.733, 5.69, 10.282], [8.88, 5.104, 9.948], [4.083, 9.208, 6.2], [5.97, 9.424, 12.298], [1.235, 5.756, 11.795], [9.804, 0.37, 7.434], [9.627, 7.432, 9.532], [4.896, 7.964, 5.475], [0.142, 5.61, 7.836], [4.504, 1.344, 8.198], [6.156, 2.274, 12.666], [2.467, 5.562, 12.849], [0.369, 1.413, 8.138], [4.37, 0.25, 5.776], [3.177, 6.91, 13.573], [9.456, 5.36, 5.48], [0.73, 9.837, 12.902], [3.315, 7.041, 8.781], [1.243, 8.568, 12.016], [4.368, 1.008, 16.107], [8.207, 6.273, 7.627], [3.06, 4.377, 6.534], [7.349, 2.369, 7.223], [8.239, 7.128, 16.106], [9.575, 4.585, 24.154], [6.079, 7.392, 24.209], [7.852, 9.581, 19.928], [0.829, 8.543, 23.778], [9.577, 9.835, 24.155], [7.826, 3.292, 23.783], [6.261, 0.449, 20.502], [0.827, 7.073, 22.388], [0.826, 4.548, 22.196], [2.576, 4.585, 24.149], [9.543, 2.493, 16.813], [6.142, 8.427, 20.131], [2.577, 0.709, 22.679], [8.174, 0.282, 18.37], [7.829, 8.542, 23.782], [6.074, 2.142, 24.21], [6.076, 0.706, 22.685], [0.827, 3.293, 23.778], [7.825, 1.821, 22.396], [9.526, 3.278, 20.207], [2.578, 5.959, 22.68], [7.766, 4.302, 20.113], [4.336, 9.798, 22.197], [5.047, 5.121, 18.237], [2.578, 7.395, 24.205], [4.332, 4.549, 22.198], [4.328, 3.292, 23.78], [6.029, 3.241, 20.466], [2.61, 5.289, 20.504], [0.8, 9.715, 20.169], [7.828, 7.072, 22.394], [7.944, 8.471, 14.748], [5.55, 1.708, 17.03], [7.826, 4.546, 22.199], [6.053, 6.94, 18.576], [9.555, 6.896, 18.782], [2.49, 1.452, 18.666], [4.33, 7.073, 22.391], [9.575, 0.706, 22.682], [4.35, 7.891, 18.446], [2.878, 1.371, 16.689], [9.993, 7.777, 16.941], [6.134, 5.797, 20.476], [7.826, 9.796, 22.2], [5.785, 1.74, 19.055], [6.076, 4.583, 24.157], [9.562, 0.525, 20.548], [0.66, 5.762, 18.47], [2.4, 0.573, 20.557], [0.826, 9.798, 22.196], [9.574, 1.798, 18.814], [9.58, 7.394, 24.206], [4.247, 9.217, 20.026], [4.331, 8.543, 23.78], [0.825, 1.822, 22.388], [0.757, 4.54, 20.019], [4.252, 0.202, 18.751], [8.024, 5.461, 18.354], [9.523, 5.754, 20.555], [6.078, 5.956, 22.683], [4.328, 1.823, 22.39], [9.576, 5.958, 22.681], [6.078, 9.833, 24.158], [2.578, 9.835, 24.148], [7.795, 8.025, 18.247], [2.575, 2.145, 24.204], [9.685, 8.47, 20.024], [4.451, 4.515, 20.055], [1.105, 2.878, 18.911], [9.578, 2.144, 24.207], [2.312, 8.516, 19.858], [3.931, 2.773, 19.182], [4.515, 1.884, 14.714], [4.47, 9.921, 15.768], [4.788, 6.891, 13.658], [4.512, 4.947, 15.806], [0.716, 0.263, 18.391], [0.459, 7.153, 12.188], [2.282, 8.382, 17.022], [7.809, 3.774, 16.696], [8.043, 0.734, 12.073], [5.835, 8.882, 14.41], [0.404, 3.983, 14.88], [6.216, 4.632, 11.789], [7.611, 2.776, 18.669], [6.265, 6.826, 16.43], [8.855, 5.336, 15.536], [9.245, 0.037, 15.823]]}, "notes_on_the_results": {"known_limit": "Where our DFT code holds a lanthanide's 4f shell in the core, it uses pslibrary's PAW files with an added f projector. That projector was set by agreement with VASP, so a repeat in VASP isn't wholly independent. "}, "run_times": ["melt and quench of 2 cells with the learned potential PET-MAD, 64 runs (161 atoms): 2,192 to 5,043 s each on 4 vCPUs (AMD EPYC, Intel Xeon).", "r²SCAN relaxation in our DFT code, 128 runs (161 atoms): 113 to 1,314 s each on 16 vCPUs (AMD EPYC, Intel Xeon).", "HSE06 single point in our DFT code, 4 runs (161 atoms): 537 to 1,134 s each on 16 vCPUs (AMD EPYC, Intel Xeon)."]}